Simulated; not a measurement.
{"formula": "Pd7Au5", "space_group": "C2/m", "property": "electric field gradients and quadrupole couplings", "method": {"name": "r²SCAN", "program": "our DFT code", "known_error": "These runs use's own PAW data, which differ from the ground state's."}, "notes": ["The gradients are for atoms at rest. Vzz is the tensor's principal value of largest size. A coupling is the size of eQVzz/h, for the isotope's tabulated quadrupole moment Q (Stone, IAEA, INDC(NDS)-0833, 2021). A site's number counts its element's sites in the structure's order.", "Spin–orbit coupling is left out, which can move the gradients at and beside Au. In our tests it moved some heavy elements' by next to nothing, and Bi's in Bi₂Se₃ by over half.", "At Pd1, Pd2, Pd3 and Pd4, a coarser mesh of k-points may change the gradient by up to a quarter, or by 0.04 × 10²¹ V/m² where it is small."], "caution": "Some of these results are doubtful; see the notes after them.", "values": {"sites": {"Pd1": {"Vzz_1e21_V_per_m2": -1.6, "asymmetry": 0.37, "isotope": "105Pd", "quadrupole_coupling_size_MHz": 25.5, "highest_NQR_line_MHz": 7.44}, "Pd2": {"Vzz_1e21_V_per_m2": -2.15, "asymmetry": 0.39, "isotope": "105Pd", "quadrupole_coupling_size_MHz": 34.3, "highest_NQR_line_MHz": 10.0}, "Pd3": {"Vzz_1e21_V_per_m2": 2.35, "asymmetry": 0.19, "isotope": "105Pd", "quadrupole_coupling_size_MHz": 37.5, "highest_NQR_line_MHz": 11.2}, "Pd4": {"Vzz_1e21_V_per_m2": 1.95, "asymmetry": 0.85, "isotope": "105Pd", "quadrupole_coupling_size_MHz": 31.1, "highest_NQR_line_MHz": 8.44}, "Au1": {"Vzz_1e21_V_per_m2": 0.93, "asymmetry": 0.78, "Vzz_axis": "along c (towards a neighbouring Pd)", "isotope": "197Au", "quadrupole_coupling_size_MHz": 12.3, "highest_NQR_line_MHz": 6.76}, "Au2": {"Vzz_1e21_V_per_m2": 1.57, "asymmetry": 0.11, "Vzz_axis": "at 14° to its shortest bond (to Pd)", "isotope": "197Au", "quadrupole_coupling_size_MHz": 20.7, "highest_NQR_line_MHz": 10.4}, "Au3": {"Vzz_1e21_V_per_m2": 1.78, "asymmetry": 0.21, "Vzz_axis": "at 55° to its shortest bond (to Pd)", "isotope": "197Au", "quadrupole_coupling_size_MHz": 23.6, "highest_NQR_line_MHz": 11.9}}}, "structure": {"cell": {"a": 14.647, "b": 2.819, "c": 10.53, "beta": 117.87}, "sites": [["Pd", "2a", 0, 0, 0], ["Pd", "4i", 0.1385, 0, 0.7484], ["Pd", "4i", 0.1661, 0, 0.4985], ["Pd", "4i", 0.4727, 0, 0.7494], ["Au", "2d", 0, 0.5, 0.5], ["Au", "4i", 0.1943, 0, 0.2538], ["Au", "4i", 0.336, 0, 0.0033]], "relaxed_in": "r²SCAN", "starting_structure": "a calculated one from the Alexandria database"}, "ground_state": {"method": "r²SCAN", "program": "our DFT code", "energy_above_hull_meV_per_atom": 36, "magnetic_order": "none"}, "notes_on_the_results": {"notes": ["At Au1, a coarser mesh of k-points changes the gradient by 13%.", "By Löwdin's projections in our DFT code, Au1's d orbitals hold 9.73 electrons, and dxy + dx²−y² − (dxz + dyz)/2 − dz² is 0.00, with z along the axis of Vzz; Au2's d orbitals hold 9.73 electrons, and dxy + dx²−y² − (dxz + dyz)/2 − dz² is −0.01, with z along the axis of Vzz; Au3's d orbitals hold 9.75 electrons, and dxy + dx²−y² − (dxz + dyz)/2 − dz² is −0.01, with z along the axis of Vzz. These counts move charge from anions to cations, so they compare only between sites with like neighbours, and to about 0.03 electron. A positive imbalance makes Vzz more positive, but uneven p orbitals, which aren't counted, often outweigh it.", "The gradient at Pd1, Pd2, Pd3 and Pd4 is what is left of large parts that cancel. In our repeats of gradients over 0.3 × 10²¹ V/m² that passed our other checks, our DFT code's and VASP's sizes differed by over a quarter at 3 of 36 sites of Pd.", "The gradient at Au1, Au2 and Au3 is less sure than the known error says. Those of linear gold(I) were 11 to 38% too small, and those of square-planar gold(III) up to 1.9 mm/s off, most of all where the measured one is near zero.", "Where the asymmetry is near 1, Vzz's sign and axis say little."]}, "run_times": {"this_property": ["Our DFT code, r²SCAN single point with electric field gradients (12 atoms, 960 k-points): 40 s on 16 vCPUs (Intel Xeon).", "Our DFT code, r²SCAN single point with electric field gradients on a coarser k-mesh as a check (12 atoms, 480 k-points): 68 s on 4 vCPUs (Intel Xeon).", "Our DFT code, r²SCAN single point (12 atoms, 480 k-points): 25 s on 16 vCPUs (AMD EPYC).", "Together these used 22 vCPU-minutes."]}}